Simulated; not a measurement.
{"material": "amorphous Ta₇₉Ti₂₁ oxide", "family": "optical oxide films and glasses", "design": {"base": "Ta", "second": "Ti", "second_percent": 21, "third": null, "third_percent": 0, "fourth": null, "fourth_percent": 0}, "nominal_atomic_percent": {"O": 70.54, "Ta": 23.27, "Ti": 6.19}, "method": "One cell of this glass, which learned potentials quenched from the melt and DFT then relaxed. One cell's values scatter about the glass's. Springs kept the hot anions from pairing. So fast a quench leaves more disorder than a real glass has, and the composition may really crystallise or unmix. VASP then calculated the cells in r²SCAN+rVV10 at one k-point, without spin. A cell counts as relaxed if no force is over 0.15 eV/Å. A learned potential proposes how the ions follow a strain or a field, and directions in which it slides are pinned. That can leave one cell's modulus a fifth too high. The moduli are Voigt's averages, an upper bound. Neighbours are counted within 1.32 times the cation's usual distance to its three nearest anions, and their means are over the cations. The mean bond length averages each kind of bond's median. The formation energy is from the elements' crystals and molecules, whose runs had their own cutoff and k-meshes, with no correction. The electrons' responses are plain r²SCAN's. The spectrum is of independent electrons on a finer mesh, with the empty bands raised by HSE06's shift. Tauc's line is fitted where α is 30,000 to 200,000 per cm, and no gap is given where it ends well below the cells' lowest transitions. The index is at 633 nm, from ε∞ in a finite field, with that spectrum's dispersion.", "check_against_measurements": {"summary": "Against measurements on dense films and bulk glasses of oxides and oxynitrides, this method's mean error, and its root-mean-square error in a change, were: density 1% low and 5% (45 cases); Young's modulus 18% low and 21% (29 cases); index 1% high and 3% (34 cases); dielectric constant κ 3% low and 37% (76 cases); Tauc gap 13% low and 23% (31 cases, and 1 with no value). Over amorphous materials of all sorts, they were 1% high and 2% for 50 bond lengths, and 1% high and 13% for 53 coordination numbers. No formation energy or thermal conductivity was compared.", "properties": {"density": {"bar": "met", "least_change_taken_as_resolved": "12%"}, "Young's modulus": {"bar": "missed, with an error in a change of 21% (23% among films), against a bar of 11% and 64% for predicting no change", "least_change_taken_as_resolved": "26%"}, "refractive index": {"bar": "missed, with an error in a change of 4.1% among films, against a bar of 3.5% and 19% for predicting no change", "least_change_taken_as_resolved": "7%"}, "dielectric constant κ": {"bar": "missed, with an error in a change of 37% (45% among films), against a bar of 15% and 90% for predicting no change", "least_change_taken_as_resolved": "57%"}, "Tauc gap": {"bar": "missed, with an error in a change of 23%, against a bar of 9% and 39% for predicting no change", "least_change_taken_as_resolved": "26%"}, "mean bond length": {"bar": "missed, with an error in a change of 2.7% among films, against a bar of 2% and 22% for predicting no change", "least_change_taken_as_resolved": "4%"}, "mean coordination number": {"bar": "missed, with an error in a change of 13% (15% among films), against a bar of 10% and 69% for predicting no change", "least_change_taken_as_resolved": "17%"}}}, "atoms_in_the_cell": {"O": 72, "Ta": 24, "Ti": 6}, "density_g_per_cm3": 6.981, "youngs_modulus_gpa": 113.427, "mean_coordination": 5.667, "mean_bond_length_angstrom": 1.956, "formation_energy_ev_per_atom": -3.085, "bulk_modulus_gpa": 78.134, "shear_modulus_gpa": 45.08, "failures": [], "structure_from_the_learned_potential": {"cubic_cell_side_angstrom": 11.331, "positions_angstrom": {"O": [[11.135, 10.869, 5.919], [7.474, 2.825, 7.211], [4.876, 2.486, 6.768], [2.097, 9.019, 9.703], [7.984, 5.165, 5.454], [8.248, 7.636, 3.186], [4.232, 1.981, 9.356], [2.704, 3.825, 7.83], [6.249, 0.44, 8.348], [8.231, 4.897, 2.482], [9.139, 8.685, 5.559], [4.112, 7.914, 6.567], [1.525, 5.685, 1.106], [4.265, 9.337, 1.181], [11.191, 3.653, 0.698], [1.954, 8.094, 2.469], [6.323, 4.646, 0.4], [5.652, 11.259, 11.175], [4.872, 7.42, 10.939], [10.042, 7.244, 7.709], [0.644, 5.338, 6.735], [7.385, 2.79, 3.913], [1.693, 10.05, 0.87], [6.963, 8.931, 0.809], [1.414, 1.751, 2.962], [10.028, 1.549, 2.532], [6.859, 6.243, 9.85], [7.356, 8.021, 7.737], [5.518, 4.903, 3.337], [6.58, 7.402, 5.266], [8.403, 10.582, 7.315], [10.504, 6.663, 1.88], [7.184, 9.491, 9.821], [6.113, 9.377, 3.562], [2.359, 1.456, 6.939], [10.891, 4.243, 3.142], [7.758, 2.36, 1.494], [1.283, 10.549, 3.517], [10.357, 6.316, 5.056], [3.742, 4.705, 5.63], [8.453, 0.118, 10.966], [9.355, 9.456, 1.353], [9.012, 4.694, 11.262], [1.821, 0.306, 9.402], [7.257, 0.049, 2.063], [2.482, 9.968, 7.019], [1.269, 2.93, 9.816], [4.8, 9.331, 9.003], [3.127, 4.14, 2.684], [4.217, 7.199, 3.845], [1.619, 7.396, 7.601], [8.799, 10.529, 3.745], [3.398, 9.663, 4.415], [7.194, 2.429, 10.132], [2.216, 2.594, 0.822], [1.467, 3.288, 5.221], [0.209, 0.647, 0.226], [5.154, 2.542, 1.876], [8.606, 5.001, 8.637], [8.691, 1.107, 5.17], [9.103, 7.694, 10.317], [3.61, 4.679, 10.916], [10.591, 9.879, 10.066], [3.543, 0.302, 2.219], [1.634, 5.822, 4.05], [1.269, 5.436, 9.664], [3.731, 2.084, 4.383], [10.005, 3.445, 5.666], [5.749, 4.215, 9.042], [5.799, 9.874, 6.278], [3.724, 6.449, 8.72], [0.778, 8.401, 5.304]], "Ta": [[8.369, 7.011, 4.931], [6.512, 3.877, 2.152], [1.503, 10.054, 5.283], [3.124, 8.594, 8.097], [1.767, 4.268, 11.181], [8.445, 6.93, 8.758], [5.001, 8.516, 5.009], [2.489, 1.98, 8.757], [0.102, 4.447, 4.976], [3.349, 2.18, 2.544], [8.916, 9.549, 10.913], [5.899, 2.333, 8.257], [0.316, 1.938, 1.503], [5.418, 9.341, 11.014], [7.577, 4.334, 10.123], [3.692, 5.384, 3.955], [4.887, 5.79, 10.056], [8.328, 1.218, 3.176], [1.024, 10.392, 10.522], [9.874, 4.952, 1.65], [9.305, 10.627, 5.675], [6.649, 9.979, 7.926], [7.665, 9.376, 2.544], [2.853, 9.881, 2.387]], "Ti": [[2.051, 5.507, 8.093], [0.023, 7.1, 6.512], [7.073, 1.03, 0.22], [0.987, 6.667, 2.514], [8.178, 3.359, 5.639], [3.183, 2.826, 5.959]]}}, "structure_relaxed_by_dft": {"cubic_cell_side_angstrom": 11.121, "positions_angstrom": {"O": [[10.949, 10.977, 6.22], [7.297, 2.628, 6.995], [4.668, 2.344, 6.501], [2.812, 9.25, 10.058], [7.855, 4.987, 5.285], [8.039, 7.637, 3.429], [4.001, 1.793, 9.067], [2.502, 3.692, 7.516], [5.997, 0.267, 8.154], [7.93, 4.971, 2.233], [9.372, 8.624, 5.556], [3.914, 7.655, 6.503], [1.614, 5.953, 0.752], [3.824, 9.179, 1.423], [0.118, 3.458, 0.989], [1.396, 8.429, 2.412], [6.281, 4.51, 0.207], [5.434, 10.911, 10.892], [4.677, 7.101, 11.012], [10.089, 7.356, 7.887], [0.831, 5.609, 6.466], [7.174, 2.762, 3.729], [1.544, 10.801, 1.212], [6.633, 8.737, 0.711], [1.532, 1.869, 2.901], [9.958, 1.156, 2.358], [6.757, 6.094, 9.517], [7.542, 7.462, 7.012], [5.221, 4.894, 2.925], [6.149, 6.889, 4.948], [8.203, 10.55, 7.099], [10.267, 6.384, 1.816], [7.754, 8.806, 9.118], [5.74, 9.09, 3.434], [2.214, 1.245, 6.453], [10.132, 3.945, 3.368], [7.776, 2.277, 1.368], [1.242, 10.781, 3.904], [10.073, 6.303, 5.11], [3.471, 4.895, 5.447], [8.189, 10.938, 10.641], [9.116, 9.192, 1.471], [8.968, 4.245, 10.996], [1.488, 0.207, 8.892], [7.025, 0.029, 1.965], [2.83, 9.922, 7.226], [1.294, 2.82, 9.654], [5.088, 8.839, 8.9], [2.814, 4.136, 1.955], [3.723, 7.003, 3.618], [1.572, 7.461, 7.951], [8.331, 10.388, 3.812], [3.278, 9.582, 4.586], [7.062, 2.225, 9.813], [2.334, 2.153, 0.564], [1.352, 3.309, 5.062], [11.057, 0.739, 10.863], [5.167, 2.403, 1.477], [8.624, 4.939, 8.438], [8.785, 1.328, 4.94], [9.035, 7.213, 10.467], [3.657, 4.315, 10.595], [10.753, 9.287, 10.172], [3.737, 0.348, 2.646], [1.366, 5.643, 3.611], [1.245, 5.19, 9.52], [3.773, 2.946, 3.96], [9.897, 3.526, 6.061], [5.667, 4.013, 8.747], [5.796, 9.39, 6.111], [3.715, 6.246, 8.626], [0.967, 8.716, 5.737]], "Ta": [[8.074, 6.88, 5.191], [6.413, 3.772, 2.064], [1.657, 10.532, 5.725], [3.22, 8.376, 8.125], [1.865, 4.12, 0.014], [8.439, 6.863, 8.656], [4.766, 8.126, 4.861], [2.293, 1.908, 8.411], [11.07, 4.496, 4.981], [3.383, 2.141, 2.23], [8.934, 9.106, 10.769], [5.692, 2.185, 8.025], [0.455, 1.534, 1.42], [4.826, 9.086, 11.006], [7.533, 4.126, 9.801], [3.388, 5.141, 3.596], [4.908, 5.587, 9.967], [8.199, 1.183, 3.023], [1.114, 10.391, 10.452], [9.656, 4.662, 1.644], [9.245, 10.517, 5.605], [6.563, 9.669, 7.752], [7.352, 9.146, 2.493], [2.605, 9.903, 2.783]], "Ti": [[2.003, 5.507, 7.999], [11.116, 7.368, 6.401], [6.906, 0.864, 0.132], [0.92, 6.736, 2.174], [8.16, 3.178, 5.534], [3.092, 3.047, 5.705]]}}, "run_times": ["melt and quench on the learned potential PET-MAD-S 1.6 (with VASP's single points, to correct its pressure), 6 runs (98 to 102 atoms): 7,292 to 9,038 s each on 4 vCPUs (AMD EPYC).", "r²SCAN+rVV10 relaxation in VASP, 6 runs (98 to 102 atoms): 501 to 6,377 s each on 16 vCPUs (AMD EPYC, Intel Xeon).", "r²SCAN response to a field in VASP, 4 runs (98 to 102 atoms): 1,270 to 2,532 s each on 16 vCPUs (AMD EPYC, Intel Xeon).", "r²SCAN+rVV10 force constants in VASP, 4 runs (98 to 102 atoms): 548 to 680 s each on 16 vCPUs (AMD EPYC, Intel Xeon).", "r²SCAN+rVV10 elastic constants in VASP, 6 runs (98 to 102 atoms): 1,158 to 1,487 s each on 16 vCPUs (AMD EPYC, Intel Xeon).", "HSE06 levels in VASP, 4 runs (98 to 102 atoms): 323 to 544 s each on 16 vCPUs (AMD EPYC).", "r²SCAN optical spectrum in VASP, 4 runs (98 to 102 atoms): 634 to 1,005 s each on 16 vCPUs (AMD EPYC, Intel Xeon).", "r²SCAN response to a field in VASP (again, by damped steps, as the Born charges had missed their sum rule), 2 runs (102 atoms): 4,344 to 5,020 s each on 16 vCPUs (AMD EPYC)."]}